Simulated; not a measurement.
{"formula": "SmNbO4", "space_group": "C2/c", "property": "the electronic and static permittivities, Born charges and optical vibrations at Γ", "method": {"name": "the dielectric response, starting from the crystal as relaxed in r²SCAN+rVV10", "program": "our DFT code", "run_in": "r²SCAN+rVV10", "as_run": ["Our DFT code calculated the response to a field by perturbation theory in r²SCAN, and the vibrations at Γ from displacements in r²SCAN+rVV10, for the relaxed crystal."], "by_quantity": ["birefringence: r²SCAN, of the electrons alone, at long wavelengths; in size", "electronic permittivity: r²SCAN", "refractive index: r²SCAN, of the electrons alone, at long wavelengths"], "in_general": "Perturbation theory gives the electronic permittivity and, except in most magnets, the Born charges. Where it can't take the ground state's functional, another stands in. Harmonic vibrations give the ions' part. Against measurements, r²SCAN's electronic permittivity was typically 5% off (HSE06's 2%), at worst 31% high or 66% low, and the top frequency 3%. Across 120 crystals, r²SCAN's static permittivity was typically 4% off below 20, and 21% above. Our DFT code gives the electrons' response and force constants. A repeat uses VASP. Our own scripts take slopes where runs give only forces or Berry phases, impose symmetry and sum rules, find the modes, and apply Gonze and Lee's formulas.", "caveats": ["Our PAW files hold the 4f electrons of Sm in the core, as those of a trivalent ion, so its 4f moments and levels are left out unless a method treats that shell by name."]}, "notes": ["Our DFT code calculated the response to a field by perturbation theory in r²SCAN, and the vibrations at Γ from displacements in r²SCAN+rVV10, for the relaxed crystal."], "values": {"electronic_permittivity": "4.49 (in r²SCAN)", "static_permittivity": 19.6, "refractive_index": "2.119 (in r²SCAN)", "birefringence": "0.111 (in r²SCAN)", "lowest_optical_vibration_at_Γ_in_cm⁻¹": 121, "highest_vibration_at_Γ_without_the_longitudinal_shift_in_cm⁻¹": 813, "highest_vibration_at_Γ_with_the_longitudinal_shift_in_cm⁻¹": 844}, "structure": {"cell": {"a": 7.163, "b": 11.142, "c": 5.13, "beta": 131.42}, "sites": [["Sm", "4e", 0, 0.1288, 0.25], ["Nb", "4e", 0, 0.6064, 0.25], ["O", "8f", 0.1556, 0.291, 0.6613], ["O", "8f", 0.2428, 0.4677, 0.1958]], "relaxed_in": "r²SCAN+rVV10", "starting_structure": "a calculated one from the Materials Project"}, "notes_on_the_results": {"notes": ["Electronic permittivity ε∞, with the ions held: 4.30 along b, and from 4.39 to 4.78 in the plane of a and c, with a mean of 4.49. Well below the gap and above the vibrations, the mean gives a refractive index of 2.119, and the birefringence is 0.111.", "Born charges in e, as means over directions: Sm +4.37, Nb +5.44 (principal values +4.74, +5.21 and +6.37), O1 −2.44 (principal values −4.13, −1.92 and −1.27), O2 −2.47 (principal values −3.77, −1.85 and −1.78).", "Static permittivity, with the ions free and the cell held: 12.7 along b, and from 14.5 to 31.6 in the plane of a and c, with a mean of 19.6. Of the 15.1 that the ions add to the mean, 7.00 comes from the vibration at 134 cm⁻¹ (kinetic energy 84% O and 11% Nb), 1.56 from that at 241 cm⁻¹ (90% O) and 1.50 from that at 171 cm⁻¹ (89% O and 11% Sm). The polar vibrations' mean frequency, weighted by what each adds and taken over inverse squares, is 171 cm⁻¹.", "Optical vibrations at Γ, without the longitudinal shift, run from 121 to 813 cm⁻¹, and number 33. The lowest one's kinetic energy is 47% Nb, 35% Sm and 18% O, and the highest one's 96% O. With the field that a long polar wave brings, the highest frequency in any direction is 844 cm⁻¹, and that vibration's kinetic energy is 81% O and 18% Nb."]}, "run_times": {"this_calculation": ["Our DFT code, r²SCAN+rVV10 finite-difference Γ-point phonons with their ground state (12 atoms, 60 k-points): 7.1 min on 16 vCPUs (Intel Xeon).", "Our DFT code, r²SCAN DFPT permittivity and Born charges with their ground state (12 atoms, 60 k-points, 72-point k-mesh for the field's response in a reduced basis): 78 s on 16 vCPUs (Intel Xeon).", "Together these used 2.2 vCPU-hours."]}}